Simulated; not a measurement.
{"formula": "Ni5Cu2Zn2", "space_group": "P-1", "property": "orbital make-up of the electronic states", "method": {"name": "r²SCAN, with Löwdin's projections of the states", "program": "our DFT code", "known_error": "In our tests on 61 crystals, our DFT code and VASP agreed within 0.05 eV on a centre and 1 point on a share nine times in ten, but another choice of orbitals often changes a share by 10 to 60% of itself, and typically moves a centre by 0.1 eV, or by 0.3 for an early metal's d and 0.7 for a metal's p."}, "notes": ["Our DFT code projects the states on free atoms' orbitals, made orthogonal by Löwdin's method, and our own script averages over energy, so counts and shares are approximate.", "A shell's centre is the mean energy of the middle 80% of its filled states, over all its element's atoms, and its marks are the means around their 10% and 90% points. Its count includes its share of the bonds, so a formally empty shell has one too.", "In our tests against measurement (in arXiv:1505.05245 and arXiv:2007.11150), r²SCAN put the d states of Zn and Cd 1.6 to 3.2 eV too high.", "Energies are from the Fermi level, and states are counted down to −12 eV, or −17 for Zn 3d. A shell may have gaps between its marks, so its centre is a mean and needn't be a level. Weight in a distant band can pull a mark far out, and the centre too.", "Densities of states are of both spins, and are converged to about 5%, except beside narrow peaks and in dips. Those at the Fermi level are averaged over about 0.1 eV, so beside a steep edge they take in its tail.", "The rest of the states lies in shells that aren't named, such as most elements' outer s, or in no orbital, as between the atoms. Most metals' empty p shells aren't projected on, so their neighbours' counts and shares take in part of that weight."], "caution": "The crystal's structure or ground state is in some doubt; see the notes after the results.", "values": {"filled_shells": {"Ni 3d": {"electrons_per_atom": 8.9, "centre_eV": -1.79, "lower_mark_eV": -3.7, "upper_mark_eV": -0.5}, "Cu 3d": {"electrons_per_atom": 9.8, "centre_eV": -3.15, "lower_mark_eV": -4.4, "upper_mark_eV": -1.5}, "Zn 3d": {"electrons_per_atom": 10.0, "centre_eV": -7.67, "lower_mark_eV": -8.1, "upper_mark_eV": -6.9}}, "states_at_the_fermi_level_per_eV_per_atom": 0.87, "mean_states_per_eV_per_atom_in_ranges_from_the_fermi_level": {"−1.5 to 0 eV": 1.69, "−0.3 to 0 eV": 0.85, "0 to 0.3 eV": 0.67, "0 to 1.5 eV": 0.43}, "shares_at_the_fermi_level_percent": {"Ni 3d": 82, "Cu 3d": 5, "the rest": 13}, "states_at_the_fermi_level_per_eV_per_atom_of_its_element": {"Ni 3d": 1.28, "Cu 3d": 0.19, "Zn 3d": 0.009}}, "structure": {"cell": {"a": 4.346, "b": 4.352, "c": 6.606, "alpha": 109.26, "beta": 89.8, "gamma": 119.78}, "sites": [["Ni", "1a", 0, 0, 0], ["Ni", "2i", 0.1114, 0.5549, 0.3349], ["Ni", "2i", 0.214, 0.1029, 0.6643], ["Cu", "2i", 0.4453, 0.2243, 0.3367], ["Zn", "2i", 0.3319, 0.6638, 0.0005]], "relaxed_in": "r²SCAN", "starting_structure": "a calculated one from the Alexandria database"}, "ground_state": {"method": "r²SCAN", "program": "our DFT code", "energy_above_hull_meV_per_atom": 65, "magnetic_order": "ferromagnetic", "kind_of_order_is_decided_in_this_method": false}, "notes_on_the_results": {"notes": ["Within 1.5 eV of the Fermi level the density of states, per eV and atom and averaged over about 0.1 eV, is highest (2.21) at −0.90 eV. Within 1.5 eV of the Fermi level it is lowest (0.26) at the upper end of that range.", "The remaining notes are on the crystal's structure and ground state.", "Another structure of this formula, one from Alexandria in space group C2/m, lies 19 meV per atom below the crystal.", "The magnetic order is undecided, since the lowest states are too close to rank with confidence. DFT often gives a metal weak moments that the real one lacks, so this one's may not be real."]}, "run_times": {"this_property": ["Our DFT code, r²SCAN single point with density of states (9 atoms, 600 k-points, 3,564-point k-mesh for the density of states, spin-polarised): 4.9 min on 16 vCPUs (Intel Xeon)."]}}